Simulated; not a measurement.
{"formula": "Ta6Co16Si7", "space_group": "Fm-3m", "property": "phonon-limited electrical resistivity", "method": {"name": "An attempt at harmonic phonons and their coupling to each spin's electrons by linear response in PBEsol, without spin–orbit coupling", "program": "dft", "known_error": "It leaves out magnons and disorder of the spins, and in our tests it gave 0.24 to 0.79 times the measured resistivities of seven magnets that are ordered at 300 K, and Fe's current a polarisation of 21%, against 77% measured in a film (arXiv:2412.20531)."}, "notes": ["It's in PBEsol since we don't run r²SCAN's linear response on magnets.", "The remaining notes are on the crystal's structure and ground state.", "r²SCAN can give a metal moments that are too large, or that the real one lacks, and can choose the wrong order."], "caution": "The crystal's structure or ground state is in some doubt; see the notes after the results.", "values": {"resistivity_300K_microohm_cm": null}, "structure": {"cell": {"a": 11.122}, "sites": [["Ta", "24e", 0.2968, 0, 0], ["Co", "32f", 0.1183, 0.1183, 0.1183], ["Co", "32f", 0.3295, 0.3295, 0.3295], ["Si", "4a", 0, 0, 0], ["Si", "24d", 0, 0.25, 0.25]], "relaxed_in": "r²SCAN", "starting_structure": "a calculated one from the Materials Project"}, "ground_state": {"method": "r²SCAN", "program": "dft", "energy_above_hull_meV_per_atom": 0, "magnetic_order": "antiferromagnetic", "kind_of_order_is_decided_in_this_method": false}, "notes_on_the_results": {"notes": ["No value is given. PBEsol loses its moments, so the response would be of another state than the ground state's. Either state may be the real one.", "The remaining notes are on the crystal's structure and ground state.", "The magnetic order is undecided, since the lowest states are too close to rank with confidence."]}, "run_times": {"this_property": ["PBEsol single point (29 atoms, 3×3×3 k-mesh, spin-polarised): 16 s on 4 vCPUs (AMD EPYC).", "PBEsol relaxation (29 atoms, 5×5×5 k-mesh, 5 steps): 13 s on 16 vCPUs (Intel Xeon).", "PBEsol single point (29 atoms, 7×7×7 k-mesh): 42 s on 4 vCPUs (Intel Xeon).", "PBEsol single point (29 atoms, 7×7×7 k-mesh, spin-polarised): 17 s on 16 vCPUs (AMD EPYC).", "Together these used 12 vCPU-minutes."]}}